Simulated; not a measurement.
{"formula": "BaSrHfSnO6", "space_group": "F-43m", "property": "surface energy and band edges", "of": {"face": "(1 1 0)", "termination": "half a plane of O, with BaSrHfSnO2 at 1.46 Å beneath it as cut"}, "method": {"name": "r²SCAN on a slab, with HSE06 for the band edges that are marked so", "program": "dft", "known_error": "In our tests on ten faces, ionisation energies were on average 0.4 eV off in HSE06 and 0.8 in r²SCAN, and up to 1.1 and 1.7 too low (MgO), and seven faces' affinities 0.3 and 0.4 eV off on average, and up to 0.9 and 1.2; the surface energy is untested."}, "notes": ["The band edges are the crystal's own, and leave out the face's states in the gap.", "The cut leaves half of one plane on each side, and a face that ends in a whole plane can have very different values.", "The cut breaks 12.5 Ba–O (2.91 Å), 12.5 Sr–O (2.91 Å), 4.2 Hf–O (2.07 Å) and 4.2 Sn–O (2.05 Å) bonds per nm², for the two new faces together.", "The slab is bare and stoichiometric. A learned potential (PET-OMat) chose its cut and starting positions, from which r²SCAN relaxed it, with its middle held. A reconstruction may have been missed.", "The values leave out spin–orbit coupling.", "The remaining notes are on the crystal's structure and ground state.", "The gap in r²SCAN is typically 20 to 30% too narrow, by our tests."], "values": {"surface_energy_J_per_m2": 1.45, "ionisation_energy_eV": 6.63, "electron_affinity_eV": 1.76, "ionisation_energy_hse06_eV": 7.33, "electron_affinity_hse06_eV": 1.52, "gap_at_face_eV": 3.02, "filled_surface_states_above_valence_top_eV": 0.45, "empty_surface_states_below_conduction_bottom_eV": 1.41, "tensile_surface_stress_averaged_over_directions_N_per_m": 0.9, "outer_atoms_move_out_from_slab_middle_A": {"O": {"least": -0.47, "greatest": -0.34}}}, "structure": {"cell": {"a": 8.242}, "sites": [["Ba", "4a", 0, 0, 0], ["Sr", "4b", 0.5, 0.5, 0.5], ["Hf", "4c", 0.25, 0.25, 0.25], ["Sn", "4d", 0.75, 0.75, 0.75], ["O", "24g", -0.0008, 0.25, 0.25]], "relaxed_in": "r²SCAN", "starting_structure": "a calculated one from the Materials Project", "slab": {"atoms": 60, "thickness_A": 17.5, "surface_cell": {"a": 5.83, "b": 8.24, "gamma": 90.0}}}, "ground_state": {"method": "r²SCAN", "program": "dft", "energy_above_hull_meV_per_atom": 19, "magnetic_order": "none"}, "run_times": {"this_property": ["The learned potential PET-OMat, first guess at the structure, which DFT may not use (10 atoms): 10 s on 4 vCPUs (Intel Xeon).", "The learned potential PET-OMat, screening and relaxations of candidate slabs, 4 runs (at most 128 atoms): from 40 s (1 face) to 5.2 min (8 faces) on 16 vCPUs (AMD EPYC), summing to 10 min.", "r²SCAN single point, 11 runs (cell with vacuum): from 29 s (50 atoms, 16 k-points) to 10 min (80 atoms, 60 k-points) on 16 vCPUs (Intel Xeon), summing to 44 min.", "r²SCAN single point, 10 runs: from 8 s (10 atoms, 80 k-points) to 4.5 min (10 atoms, 1,512 k-points) on 4 vCPUs, summing to 14 min.", "r²SCAN relaxation in a fixed cell (30 atoms, 9 k-points, cell with vacuum, 6 steps): 38 s on 4 vCPUs (AMD EPYC 9R45).", "r²SCAN relaxation in a fixed cell, 2 runs (cell with vacuum): 36 s (50 atoms, 9 k-points, 7 steps) and 68 s (60 atoms, 6 k-points, 8 steps) on 16 vCPUs (Intel Xeon).", "r²SCAN relaxation in a fixed cell (40 atoms, 6 k-points, cell with vacuum, 6 steps): 5 s on one H100 GPU.", "r²SCAN single point with band energies, 2 runs (cell with vacuum): 87 s (50 atoms, 16 k-points, bands at 28 k-points) and 2.4 min (60 atoms, 12 k-points, bands at 22 k-points) on 16 vCPUs (Intel Xeon).", "r²SCAN single point with band energies (10 atoms, 4×4×4 k-mesh, bands at 1 k-point): 8 s on 4 vCPUs (Intel Xeon).", "HSE06 single point with band energies (10 atoms, 4×4×4 k-mesh, bands at 1 k-point): 17 s on 16 vCPUs (AMD EPYC).", "HSE06 single point, 2 runs (cell with vacuum): 59 s (30 atoms, 9 k-points) and 84 s (40 atoms, 6 k-points) on 16 vCPUs (Intel Xeon).", "Together these used 18 vCPU-hours and 5 s of an H100.", "These runs were for 6 cuts of its faces together."]}}